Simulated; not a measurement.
{"formula": "CoAgZn6", "space_group": "Pmm2", "property": "altermagnetism and spin splitting", "method": {"name": "r²SCAN", "program": "dft", "known_error": "Its classing of a given order agreed with a second analysis for all 137 antiferromagnets in our tests, so it is as sure as the calculated order and structure."}, "notes": ["In the calculated order, spins are opposed in all of the Co–Co pairs at 4.24 Å and in none at 4.82 Å. The real crystal's pattern can be another.", "The remaining notes are on the crystal's structure and ground state.", "r²SCAN puts the magnetic metals Cr, Fe and Co too low in energy beside many of their compounds, so one that has been made can seem unstable, most of all where that element is among its competing phases.", "r²SCAN can give a metal moments that are too large, or that the real one lacks, and can choose the wrong order."], "caution": "The crystal's structure or ground state is in some doubt; see the notes after the results.", "structure": {"cell": {"a": 4.239, "b": 5.415, "c": 4.817}, "sites": [["Co", "1a", 0, 0, 0], ["Ag", "1d", 0.5, 0.5, 0.3219], ["Zn", "1b", 0, 0.5, 0.9766], ["Zn", "1c", 0.5, 0, 0.3007], ["Zn", "2g", 0, 0.233, 0.5037], ["Zn", "2h", 0.5, 0.2399, 0.8272]], "relaxed_in": "r²SCAN", "starting_structure": "a calculated one from the Open Quantum Materials Database"}, "values": {"is_altermagnet": false, "largest_spin_moment_within_a_sphere_μB": 1.49}, "ground_state": {"method": "r²SCAN", "program": "dft", "energy_above_hull_meV_per_atom": 58, "magnetic_order": "antiferromagnetic"}, "notes_on_the_results": {"notes": ["It isn't an altermagnet, since a translation takes one spin's atoms to the other's, which makes the two spins' bands the same at every k-point. None of the orders that were searched is one.", "The remaining notes are on the crystal's structure and ground state.", "Against the structure on which the magnetic orders were first compared, the lowest one's relaxation strains the crystal by up to 2.4% and shifts atoms by up to 0.06 Å."]}}